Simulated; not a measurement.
{"formula": "Zn2CoTeO6", "space_group": "C2/c", "property": "altermagnetism and spin splitting", "method": {"name": "r²SCAN+U (U = 2.3 eV on Co)", "program": "dft", "known_error": "Its classing of a given order agreed with a second analysis for all 137 antiferromagnets in our tests, so it is as sure as the calculated order and structure."}, "notes": ["These values belong to the calculated collinear order, which may well not be the real one, and another order would have others.", "The values leave out spin–orbit coupling.", "The remaining notes are on the crystal's structure and ground state.", "In our tests on oxides, the gap in r²SCAN with a U missed measured ones by 0.5 eV on average, and was about as often too wide as too narrow.", "r²SCAN+U can choose the wrong magnetic order, or give one to a crystal that really has none."], "caution": "The crystal's structure or ground state is in some doubt; see the notes after the results.", "structure": {"cell": {"a": 9.621, "b": 9.029, "c": 5.34, "beta": 97.7}, "sites": [["Zn", "8f", 0.1852, 0.0965, 0.301], ["Co", "4e", 0, 0.413, 0.25], ["Te", "4e", 0, 0.7626, 0.25], ["O", "8f", 0.1041, 0.251, 0.0804], ["O", "8f", 0.1093, 0.4014, 0.6266], ["O", "8f", 0.1265, 0.0939, 0.6408]], "relaxed_in": "r²SCAN+U (U = 2.3 eV on Co)", "starting_structure": "a calculated one from the Alexandria database"}, "values": {"is_altermagnet": false, "largest_spin_moment_within_a_sphere_μB": 2.6}, "ground_state": {"method": "r²SCAN+U", "program": "dft", "energy_above_hull_meV_per_atom": 0, "magnetic_order": "antiferromagnetic", "kind_of_order_is_decided_in_this_method": false}, "notes_on_the_results": {"notes": ["In the calculated order, spins are parallel out to 5.34 Å, and opposed in all of the Co–Co pairs at 5.96 Å and in all at 6.51 Å. The real crystal's pattern can be another.", "It isn't an altermagnet, since a translation takes one spin's atoms to the other's, which makes the two spins' bands the same at every k-point. None of the orders that were searched is one.", "The remaining notes are on the crystal's structure and ground state.", "The magnetic order is undecided, since the lowest states are too close to rank with confidence."]}}